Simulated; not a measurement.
{"formula": "CaRuN3", "space_group": "P2/m", "property": "plasma frequency and Fermi velocity", "method": {"name": "r²SCAN", "program": "The DFT code and BoltzTraP2 26.3.1", "known_error": "In our tests on 28 metals, its plasma frequencies missed the measured ones by 13% in the median and were mostly too high, most of all in the magnets Fe and FeSn, at 1.7 and 2.6 times the measured."}, "notes": ["BoltzTraP2 interpolated the bands from 1163 irreducible k-points. The sums over the Fermi surface are at 300 K, without spin–orbit coupling. The plasma frequency is Drude's, unscreened. All electrons are taken to have one mean free path λ, which isn't calculated. Correlations that make electrons heavier are left out."], "structure": {"cell": {"a": 5.562, "b": 3.322, "c": 7.259, "beta": 108.75}, "sites": [["Ca", "2m", 0.1835, 0, 0.8144], ["Ru", "2n", 0.3202, 0.5, 0.1925], ["N", "1b", 0, 0.5, 0], ["N", "1e", 0.5, 0.5, 0], ["N", "2n", 0.2438, 0.5, 0.4215], ["N", "2n", 0.295, 0.5, 0.5953]], "relaxed_in": "r²SCAN", "starting_structure": "a calculated one from the Alexandria database"}, "values": {"plasma_frequency_eV": 2.61, "rms_fermi_velocity_1e5_m_per_s": 2.86, "resistivity_times_mean_free_path_1e-16_ohm_m2": 23.1, "lowest_plasma_frequency_eV": 1.98, "highest_plasma_frequency_eV": 3.3, "resistivity_times_mean_free_path_along_best_axis_1e-16_ohm_m2": 15.3, "resistivity_times_mean_free_path_along_worst_axis_1e-16_ohm_m2": 35.9}, "ground_state": {"method": "r²SCAN", "program": "dft", "energy_above_hull_meV_per_atom": 58, "magnetic_order": "none"}, "notes_on_the_results": {"notes": ["The plasma frequency is 3.30 eV at 6° from the normal to the ab plane, 2.36 along b and 1.98 at 6° from a, with a root mean square of 2.61. On their own k-mesh, these sums have 0.40 states per eV and atom at the Fermi level.", "The resistivity times λ is 15.3 × 10⁻¹⁶ Ω m² at 3° from the normal to the ab plane, 27.1 along b and 35.9 at 3° from a, with a harmonic mean of 23.1."]}, "run_times": {"this_property": ["r²SCAN single point with band energies, 5 runs (10 atoms, 336 k-points): from 8 s (bands at 172 k-points) to 19 s (bands at 1,163 k-points) on 16 vCPUs (AMD EPYC), summing to 62 s.", "BoltzTraP2, band interpolation and Boltzmann transport, 3 runs (10 atoms, 5 bands): from 3 s (172 irreducible k-points) to 7 s (1,163 irreducible k-points) on 4 vCPUs (AMD EPYC), summing to 13 s.", "Together these used 17 vCPU-minutes."]}}